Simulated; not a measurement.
{"formula": "CeAu2Al2", "space_group": "P4/nmm", "property": "magnetic moments under pressure", "method": {"name": "r²SCAN, from cells of slightly less and more volume with the shape and atoms relaxed, at 0 K", "program": "dft", "known_error": "In our tests of r²SCAN on three strongly magnetic metals, the net moment's fall with pressure was within 12% of the measured one in two of them, but three times too small in YFe₂, and in 29 crystals whose d ln m/d ln V was 1 or more, another meta-GGA found no magnetic order in half, and typically differed by a factor of two in the rest."}, "notes": ["The values leave out spin–orbit coupling.", "The remaining notes are on the crystal's structure and ground state.", "r²SCAN leaves the 4f electron of trivalent Ce at the Fermi level, which can make an insulator a metal. A partly filled 4f shell has several states in r²SCAN, and a calculation can end in one that is up to 0.1 eV per atom above the lowest.", "r²SCAN can give a metal moments that are too large, or that the real one lacks, and can choose the wrong order."], "structure": {"origin_choice": 2, "cell": {"a": 4.429, "c": 10.401}, "sites": [["Ce", "2c", 0.25, 0.25, 0.2502], ["Au", "2a", 0.75, 0.25, 0], ["Au", "2c", 0.25, 0.25, 0.6295], ["Al", "2b", 0.75, 0.25, 0.5], ["Al", "2c", 0.25, 0.25, 0.8708]], "relaxed_in": "r²SCAN", "starting_structure": "a calculated one from the Materials Project"}, "values": {"log_moment_slope_with_log_volume": 0.55, "hydrostatic_bulk_modulus_GPa": 101}, "ground_state": {"method": "r²SCAN", "program": "dft", "energy_above_hull_meV_per_atom": 0, "magnetic_order": "antiferromagnetic"}, "notes_on_the_results": {"notes": ["With 2% less and more volume (steps of 0.02 in ln V), and the shape and atoms relaxed, in the same magnetic order, the pressure changes by +2.10 and −1.92 GPa, which is a bulk modulus of 101 GPa. Each 1% of volume changes a by 0.36% and c by 0.27%.", "The integral of the spin density's size, which is 0.24 μB per atom, changes by −1.18% when squeezed and by +1.02% when stretched, so d ln m/d ln V is 0.55."]}, "run_times": {"this_property": ["r²SCAN relaxation in a fixed cell, 6 runs (20 atoms, 216 k-points, spin-polarised): from 94 s (1 step) to 3.8 min (3 steps) on 16 vCPUs (AMD EPYC), summing to 14 min."]}}